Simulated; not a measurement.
{"formula": "VInSn4", "space_group": "P4/mcc", "property": "magnetic ordering temperature, exchange couplings and magnons", "method": {"name": "r²SCAN linear response, with a classical Monte Carlo", "program": "The DFT code and UppASD 6.0.2"}, "notes": ["The spins are turned slightly, with all the electrons free to relax, and the energy is mapped on E = −Σ J e·e over pairs of unit vectors, so a positive J favours parallel spins.", "The Curie–Weiss temperature is much rougher than an ordering temperature, and can have the wrong sign where couplings compete.", "A coupling's neighbours are the number of such pairs that an atom of its first site has, on average.", "The values leave out spin–orbit coupling.", "The remaining notes are on the crystal's structure and ground state.", "r²SCAN puts grey tin, the reference for Sn, about 0.1 eV per atom too far below white tin, the metal (against the real difference in Mehl et al., arXiv:2010.07168). So a metal's formation energy can be about 0.1 eV too high for each Sn atom, as our fit to measured intermetallics also finds, with a wide scatter. That changes its energy above the hull only where elemental Sn is a competing phase.", "r²SCAN can give a metal moments that are too large, or that the real one lacks, and can choose the wrong order."], "caution": "Some of these results are doubtful; see the notes after them.", "structure": {"cell": {"a": 7.062, "c": 5.849}, "sites": [["V", "2a", 0, 0, 0.25], ["In", "2c", 0.5, 0.5, 0.25], ["Sn", "8m", 0.1137, 0.3232, 0]], "relaxed_in": "r²SCAN", "starting_structure": "a calculated one from the Alexandria database"}, "values": {"neel_temperature_K": 740, "mean_field_temperature_K": 1170, "curie_weiss_temperature_K": -1160, "model_keeps_the_order": true, "magnon_bandwidth_meV": 395, "fastest_magnon_speed_km_per_s": 180, "mean_spins_with_what_they_induce_μB": {"V": 1.65}, "chief_couplings": [{"pair": "V–V", "distance_Å": 2.92, "neighbours": 2, "spins": "opposed", "J_meV": -111.3}, {"pair": "V–V", "distance_Å": 5.85, "neighbours": 2, "spins": "parallel", "J_meV": -3.7}, {"pair": "V–V", "distance_Å": 7.64, "neighbours": 8, "spins": "opposed", "J_meV": -8.7}]}, "ground_state": {"method": "r²SCAN", "program": "dft", "energy_above_hull_meV_per_atom": 114, "magnetic_order": "antiferromagnetic"}, "notes_on_the_results": {"notes": ["The state that began with all its spins parallel has lost its moments, and lies 100 meV per spin above this order in r²SCAN, which is far less than parallel spins do in the model. So its spins don't follow the model, and none of these values can be relied on.", "In this calculation it is a metal.", "All of one atom's couplings add up to: V +304 meV. In such a sum each counts as positive where it favours this order. The model fades them out between 12 and 24 Å, and each sum is of the faded ones, though the chief couplings are given whole. In the model, parallel spins lie 302 meV per spin above this order, with the structure held.", "In the model this order is stable against every small turn, so no spiral, canting or other order lies lower.", "The magnons are from linear spin-wave theory without anisotropy. The higher magnons would be broadened by the electrons' spin flips.", "The response is on a k-mesh of 441 points, with a smearing of 0.1 eV.", "A metal's distant couplings converge slowly. In our test on 142 metals of up to 16 atoms, by the force theorem, a k-mesh 1.5 times as fine, with the couplings faded out by 36 Å, changed the mean-field temperature by a median 1%. It changed those stiffnesses and magnon speeds that we would give as values by a median 3%, and one in ten by over 14%, and it reversed the order's stability against small turns in 9 of the metals."]}, "run_times": {"this_property": ["r²SCAN single point (12 atoms, 48 k-points, spin-polarised, light settings): 28 s on 4 vCPUs (Intel Xeon).", "r²SCAN single point with exchange couplings (12 atoms, 441 k-points, spin-polarised): 4.4 min on 16 vCPUs (Intel Xeon).", "UppASD, classical Heisenberg Monte Carlo temperature scan with the model's ground state and spin waves (2 spins and 412 couplings per cell, supercells of some thousands of spins): 2.9 min on 2 vCPUs (AMD EPYC).", "Together these used 78 vCPU-minutes."]}}